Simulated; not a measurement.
{"subject": "Diffusion of one Pb adatom on Au(100)", "series": ["Adatoms on Au(100), in which the adatom changes", "Pb adatoms on metals' fcc (100) faces, in which the substrate's metal changes"], "substrate": "The cell has Au₈₀ and one adatom, in 11.60 × 11.60 Å at 90°, and is 23.7 Å high. It was cut from the fcc crystal (a = 4.101 Å in r²SCAN+rVV10), with close-packed rows along x, and its lowest 32 atoms are held. The clean slab was relaxed in each semilocal method, also from one random shake, which found nothing lower by over 0.02 eV. No other reconstruction was tried, whatever the real face does.", "method": {"r²SCAN+rVV10": "Plane-wave PAW in the DFT code, with a cutoff of 450 eV (the middle of a smooth one), 3 × 3 k-points centred on Γ, Gaussian smearing of 0.15 eV extrapolated to zero, and a dipole correction. Sites and saddles were run without spin, unless a test of each found a lower magnetic state. Each site and saddle is converged to 0.03 eV/Å on DFT's own forces, and each saddle's DFT curvature along its path is negative or nearly zero, unless a doubt says otherwise. Forces had an SCF tolerance of 1e-6 eV an atom, which is looser than the default. Each energy had the default, and the program's search for lower electronic states.", "PBEsol": "Converged in the same way at its own lattice constant (-0.4%), with a cutoff of 420 eV. Its points began at r²SCAN+rVV10's, and it had no search of its own for other sites or paths.", "RPBE": "Converged in the same way at its own lattice constant (+2.4%), with a cutoff of 420 eV. Its points began at r²SCAN+rVV10's, and it had no search of its own for other sites or paths.", "search": "The learned potential PET-MAD-S v1.6.0, corrected to this case's 15 r²SCAN+rVV10 points, proposed the structures. From 5 unlike places it found 1 site and traced 1 path between sites, and 2 exchanges with one surface atom, of which DFT followed the lowest if it came within about 0.6 eV of the hops. Every energy here is DFT's, but which sites a saddle joins, and the stability of each point in other directions, rest on that corrected potential.", "left_out": "The energies have no zero-point or thermal part, and no spin–orbit coupling. The cell is neutral, and the surface has no defects but those named."}, "known_errors": ["Against 87 measured barriers on flat faces, mostly of metals, r²SCAN+rVV10's median error is 26% (0.08 eV), more often too high than too low, which misses our mark of 20%. Between cases that share an adatom or a substrate and differ by over 0.1 eV, it has the right order in 169 of 186 pairs, with a mean error of 47% of the mean difference. The measurements have errors too, and those of different laboratories sometimes differ severalfold. On the 67 that all three have, the median errors are 25% in r²SCAN+rVV10, 26% in PBEsol and 19% in RPBE.", "Against 26 measured adsorption energies of metal atoms, nearly all on metals, r²SCAN+rVV10's median error is 26% (0.53 eV; always guessing the measured median gives 15%), and it binds too strongly in 21. That misses our mark of 10%.", "A harder search from other starts, begun on another potential, was made for 24 random cases of this sort. It changed none of 31 barriers by over 0.03 eV, and 2 more had a value in only one of the searches. Rearranged structures are only met by chance, and it met one over 0.1 eV below the usual search's lowest in 1 of those cases. In one its lowest site was 1.6 eV (20%) higher.", "In 15 random cases on flat metals, two more layers with a finer k-mesh and more vacuum changed barriers by a mean of 0.01 eV (2% of their mean size) and at most 0.03 eV, and adsorption energies by a mean of 0.04 eV (1% or less of their mean size) and at most 0.14 eV. In 1 case the larger cell gave no barrier. In one more the two cells' lowest sites were unlike structures, 2.8 eV apart.", "In 11 random cases on flat metals, a wider cell changed barriers by a mean of 0.01 eV (3% of their mean size) and at most 0.07 eV, and adsorption energies by a mean of 0.04 eV (1% of their mean size) and at most 0.11 eV. In one more the two cells' lowest sites were unlike structures, 1.1 eV apart."], "meanings": "An adsorption energy is from the clean slab and the free atom, and is negative where the atom binds. A barrier for hopping is the highest saddle on the lowest route that was found from the adatom's lowest site to a copy of it, less that site's energy. A structure counts as rearranged, and not as a site, if an atom of the slab has left its place, or if the adatom lies over 2 Å below where it would touch the slab from above (by covalent radii).", "energies_eV": {"barrier for hopping, in the easiest direction": {"r²SCAN+rVV10": 0.598, "PBEsol": 0.633, "RPBE": 0.507}, "adsorption energy": {"r²SCAN+rVV10": -4.003, "PBEsol": -4.199, "RPBE": -3.205}}, "not_found": ["The barrier for exchange with a surface atom isn't given in r²SCAN+rVV10, PBEsol and RPBE, as r²SCAN+rVV10's lowest route ends halfway, with the two atoms sharing one place, and the rest of the way may be far higher. That route's top lies 0.39, 0.46 and 0.25 eV above the site.", "The energy after an exchange from the adatom's lowest site isn't given in r²SCAN+rVV10, as that exchange was followed only halfway."], "agreement_between_methods": ["The barrier for hopping spans 0.126 eV among these 3 methods, or 22% of their mean size.", "The adsorption energy spans 0.994 eV among these 3 methods, or 26% of their mean size.", "They agree on the sign of each energy that more than one of them gives."], "rates_per_second": {"about": "At 25, 100, 250 and 400 °C, for crossing one copy of that saddle from the site that its barrier counts from, by transition-state theory with no tunnelling or recrossing. Every method takes r²SCAN+rVV10's prefactors, which treat the adatom alone, on a held slab, as a quantum harmonic oscillator. The prefactors haven't been checked against measurements, and an error of 0.1 eV in a barrier changes a rate 49-fold at 25 °C and 5.6-fold at 400 °C.", "hopping, in the easiest direction": {"prefactor": "1.4e12, 1.4e12, 1.4e12, 1.4e12 (from vibrations of 1.9, 1.9 and 2.8 THz at the site, and 2.2 and 3.2 THz across the saddle)", "r²SCAN+rVV10": "1.1e2, 1.2e4, 2.5e6, 4.8e7", "PBEsol": "2.8e1, 4.0e3, 1.1e6, 2.6e7", "RPBE": "3.8e3, 2.0e5, 1.9e7, 2.3e8", "fastest_over_slowest": "1.3e2, 50, 16, 8.8"}}, "routes_in_r²SCAN+rVV10": {"barrier for hopping, in the easiest direction": "Routes of this height span the whole plane. On the corrected potential one of them has 1 move, of 2.9 Å, and advances by (0.0, 2.9) Å."}, "sites_and_saddles_in_r²SCAN+rVV10": {"lowest site": {"place": "a fourfold hollow", "nearest_neighbours_A": "4 Au at 2.83", "height_over_the_clean_slab's_outermost_atom_A": 1.88, "most_displaced_atom_of_the_slab": "Au, by 0.11 Å", "adatom's_Bader_charge_e": 0.66, "adatom's_Hirshfeld_moment_muB": 0.0, "change_in_the_work_function_eV": -0.39, "atoms_around_the_adatom_A": "Pb 0.00 0.00 0.00; Au 1.52 1.52 -1.84; Au -1.52 -1.52 -1.84; Au -1.52 1.52 -1.84; Au 1.52 -1.52 -1.84; Au 0.00 0.00 -3.90"}, "saddle of the hop": {"energy_over_the_lowest_site_eV": 0.598, "place": "a bridge", "nearest_neighbours_A": "1 Au at 2.68, 1 Au at 2.69", "height_over_the_clean_slab's_outermost_atom_A": 2.1, "most_displaced_atom_of_the_slab": "Au, by 0.21 Å", "adatom's_Bader_charge_e": 0.7, "adatom's_Hirshfeld_moment_muB": 0.0, "change_in_the_work_function_eV": -0.52, "adatom's_rough_share_of_the_motion_along_the_path": 0.93, "atoms_around_the_adatom_A": "Pb 0.00 0.00 0.00; Au 1.65 0.00 -2.12; Au -1.66 0.00 -2.12; Au 1.44 2.87 -2.07; Au 1.44 -2.87 -2.07; Au -1.45 2.87 -2.07; Au -1.45 -2.87 -2.07"}, "saddle of the exchange, whose barrier isn't given": {"energy_over_the_lowest_site_eV": 0.386, "nearest_neighbours_A": "1 Au at 2.73, 2 Au at 2.77, 1 Au at 3.10", "height_over_the_clean_slab's_outermost_atom_A": 1.53, "most_displaced_atom_of_the_slab": "Au, by 1.65 Å, with its neighbours 2 Au at 2.64, 1 Pb at 2.73, 1 Au at 2.88, 1 Au at 2.97 Å", "adatom's_Bader_charge_e": 0.69, "adatom's_Hirshfeld_moment_muB": 0.0, "change_in_the_work_function_eV": -0.29, "adatom's_rough_share_of_the_motion_along_the_path": 0.26, "atoms_around_the_adatom_A": "Pb 0.00 0.00 0.00; Au -1.89 -1.89 -0.55; Au 2.03 -1.07 -1.54; Au -1.08 2.03 -1.54; Au 1.92 1.92 -1.51; Au 0.42 0.42 -3.47"}, "halfway structure of the exchange": {"energy_over_the_lowest_site_eV": 0.385, "nearest_neighbours_A": "1 Au at 2.73, 1 Au at 2.76, 1 Au at 2.77, 1 Au at 3.16", "height_over_the_clean_slab's_outermost_atom_A": 1.49, "most_displaced_atom_of_the_slab": "Au, by 1.75 Å, with its neighbours 2 Au at 2.64, 1 Pb at 2.73, 1 Au at 2.83, 1 Au at 2.97 Å", "adatom's_Bader_charge_e": 0.69, "adatom's_Hirshfeld_moment_muB": 0.0, "change_in_the_work_function_eV": -0.29, "atoms_around_the_adatom_A": "Pb 0.00 0.00 0.00; Au -1.90 -1.90 -0.47; Au 2.09 -1.02 -1.50; Au -1.02 2.09 -1.50; Au 1.98 1.98 -1.47; Au 0.47 0.47 -3.43"}}, "clean_surface": {"work_function_eV": {"r²SCAN+rVV10": 5.12, "PBEsol": 5.16, "RPBE": 4.89}, "top_layer's_d_band_centre_from_the_Fermi_level_eV": {"r²SCAN+rVV10": {"Au": -3.55}}}, "free_atom": {"moment_muB": {"r²SCAN+rVV10": 2.0, "PBEsol": 2.0, "RPBE": 2.0}, "has_fractional_occupations_in": ["PBEsol"]}, "run_times": ["r²SCAN+rVV10 relaxation of a bulk metal in the DFT code (1 atoms): 8 s on 8 vCPUs (AMD EPYC).", "r²SCAN+rVV10 relaxation of a clean slab (80 atoms): 464 s on 16 vCPUs (AMD EPYC).", "search for sites and paths on the learned potential PET-MAD-S v1.6.0 (81 atoms): 97 s on 8 vCPUs (AMD EPYC).", "r²SCAN+rVV10 single points that steer the search in the DFT code, 2 runs (81 atoms): 16 to 19 s each on one H100.", "search for sites and paths on the learned potential PET-MAD-S v1.6.0, corrected to the DFT points so far, 3 runs (81 atoms): 142 to 230 s each on 8 vCPUs (Intel Xeon).", "r²SCAN+rVV10 points that settle a minimum, and its search for lower states, in the DFT code, 2 runs (81 atoms): 43 to 46 s each on one H100.", "r²SCAN+rVV10 points that settle a saddle, and its search for lower states, in the DFT code, 2 runs (81 atoms): 45 to 47 s each on one H100.", "r²SCAN+rVV10 single point of a clean slab, with the search for lower states, in the DFT code (80 atoms): 709 s on 16 vCPUs (Intel Xeon).", "r²SCAN+rVV10 states of a free atom in the DFT code (1 atoms): 122 s on 8 vCPUs (AMD EPYC).", "r²SCAN+rVV10 single points for the adatom's vibrations in the DFT code, 2 runs (81 atoms): 25 to 27 s each on one H100.", "PBEsol relaxation of a bulk metal in the DFT code (1 atoms): 7 s on 8 vCPUs (AMD EPYC).", "PBEsol relaxation of a clean slab, 2 runs (80 atoms): 29 to 380 s each on 16 vCPUs (AMD EPYC, Intel Xeon).", "PBEsol single point of a clean slab, with the search for lower states, in the DFT code (80 atoms): 315 s on 16 vCPUs (Intel Xeon).", "PBEsol states of a free atom in the DFT code (1 atoms): 67 s on 8 vCPUs (AMD EPYC).", "PBEsol points that settle a minimum, and its search for lower states, in the DFT code (81 atoms): 32 s on one H100.", "PBEsol points that settle a saddle, and its search for lower states, in the DFT code, 2 runs (81 atoms): 40 to 51 s each on one H100.", "RPBE relaxation of a bulk metal in the DFT code (1 atoms): 7 s on 8 vCPUs (AMD EPYC).", "RPBE relaxation of a clean slab, 2 runs (80 atoms): 28 to 1,158 s each on 16 vCPUs (AMD EPYC, Intel Xeon).", "RPBE single point of a clean slab, with the search for lower states, in the DFT code (80 atoms): 595 s on 16 vCPUs (Intel Xeon).", "RPBE states of a free atom in the DFT code (1 atoms): 34 s on 8 vCPUs (AMD EPYC).", "RPBE points that settle a minimum, and its search for lower states, in the DFT code (81 atoms): 29 s on one H100.", "RPBE points that settle a saddle, and its search for lower states, in the DFT code, 2 runs (81 atoms): 47 to 48 s each on one H100."]}